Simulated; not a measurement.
{"formula": "ZrTaIr2", "space_group": "Pmma", "property": "optical response and colour of a metal", "method": {"name": "r²SCAN", "program": "dft", "known_error": "In our tests on 21 metals, its reflectance near 633 nm missed the measured one by 4 percentage points in the median, but by 19 to 28 in copper, TiN and AuAl₂, and in an earlier test by 38 in VN."}, "notes": ["The spectrum is that of independent particles, without local fields or spin–orbit coupling. The free electrons' damping isn't calculated, but taken as 0.1 eV. The transitions between bands are smeared by 0.1 eV, and their lifetimes, which would smooth peaks and dips, are left out.", "A reflectance is a flat surface's at normal incidence, and the colour is that of its mirror reflection in daylight. They and ε are means over polarisations. The film is free-standing and has that mean ε, and the sunlight is AM1.5G. The sphere is far smaller than the wavelength, and a value for a range is a mean over photon energy.", "The lowest plasmon is taken as the first energy at which ε₁ rises through zero with an ε₂ under 2, or under 5 if that zero is sharp. The strongest peak of energy loss can lie far higher. Over 8 eV ε₁ often grazes zero, so the plasmon can be many eV wide, and another zero could have counted. Its energy hasn't been tested against measurement."], "structure": {"cell": {"a": 6.875, "b": 2.934, "c": 6.737}, "sites": [["Zr", "2e", 0.25, 0, 0.004], ["Ta", "2e", 0.25, 0, 0.4567], ["Ir", "4j", 0.0363, 0.5, 0.7225]], "relaxed_in": "r²SCAN", "starting_structure": "a calculated one from the Alexandria database"}, "values": {"unscreened_plasma_energy_of_free_electrons_eV": 4.48, "least_unscreened_plasma_energy_over_polarisations_eV": 3.78, "polarisation_of_plasmon_and_onset": "along b", "lowest_plasmon_eV": 14.1, "interband_onset_eV": null, "reflectance_percent": {"450 nm": 51, "550 nm": 53, "633 nm": 54, "650 nm": 53}, "permittivity_at_633_nm": {"ε1": 8.0, "ε2": 25}, "interband_ε2": {"0.5 eV": 58, "0.75 eV": 40, "1 eV": 30, "1.25 eV": 27, "1.5 eV": 23, "2 eV": 25, "3 eV": 19, "5 eV": 14}, "colour_CIELAB": {"L*": 78, "a*": 1, "b*": 2, "C*": 2}, "sunlight_absorbed_by_an_opaque_piece_percent": 43, "daylight_through_a_10_nm_film_percent": 19, "width_of_hyperbolic_range_eV": 0.0, "absorption_of_a_small_sphere_in_water_um2_per_um3": {"400 to 700 nm": 11, "700 to 1350 nm": 5.1}, "mean_interband_ε2_from_800_to_2500_nm": 34}, "ground_state": {"method": "r²SCAN", "program": "dft", "energy_above_hull_meV_per_atom": 84, "magnetic_order": "none"}, "notes_on_the_results": {"notes": ["The free electrons' plasma energy is 4.48 eV (3.9 along a, 5.5 along b and 3.8 along c). The plasmon is given for light polarised along b, where the crystal conducts best. That polarisation's ε₁ first rises through zero at 1.52 eV, but with an ε₂ of 23 that is too damped to count as a plasmon. The lowest zero that is sharp, or has little loss, is the plasmon at 14.10 eV.", "For light polarised along b, the ε₂ of the transitions between bands is already over 1 at 0.3 eV, the lowest energy that is looked at, so no onset is given. A clear window, in which it stays under 1 just above the plasmon, is looked for only where the plasmon lies under 5 eV.", "At 633 nm, depending on the polarisation, it reflects 51% along a, 54% along b and 56% along c, a contrast of 5 points.", "The absorption of a small sphere of it in water has no strong, clear peak between 0.5 and 5 eV, but rises to 40 μm² per μm³ by 5 eV. The sphere's plasmon needs ε₁ near −3.5 and a small ε₂.", "From 3.26 eV to 4.62 eV, ε₁ is negative for one polarisation and positive for another, and that is the widest of several such stretches. But to count as hyperbolic it has to be larger in size than ε₂ in both, and no such range is 0.05 eV wide. Within that stretch it comes nearest at 3.56 eV, where ε is 2.0 + 18i along a, −1.8 + 18i along b and 5.4 + 16i along c."]}, "run_times": {"this_property": ["r²SCAN single point with independent-particle optics (8 atoms, 440 k-points, 220-point k-mesh for the optics, 143 bands, k·p interpolation between the k-points): 2.6 min on 4 vCPUs (Intel Xeon)."]}}